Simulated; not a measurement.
{"material": "amorphous SiO₂/largely crystalline HfO₂ with an oxide layer of 50% Sc and 50% W", "family": "dipole layers between amorphous silica and largely crystalline hafnia", "design": {"dopant": "W", "codopant": "Sc", "share": 50}, "added_cations_1e14_per_cm2": {"Sc": 3.63, "W": 3.63}, "method": "Learned potentials made this structure. NEP89 quenched the two films, and PET-MAD relaxed them, and then, with every mass set to 25 u, melted the middle of the stack at 5000 K, held it at 3200 K for 4.5 ps, cooled it to 1400 K in 9 ps and then to 100 K, and relaxed it. r²SCAN at 500 eV (PAW, Γ point, dipole correction) then relaxed it for up to 12 steps, towards 0.12 eV/Å. Atoms tagged 0 stayed where the potentials put them, and those tagged 2 moved as one body. The undoped stacks' and crystalline oxides' values were calculated beforehand in the DFT code, with the same PAW files. A threshold shift is the vacuum step of a blank, which is the same stack with a layer of HfO₂, less this stack's.", "check_against_measurements": "This method missed its check: for six elements, differences between mean shifts were 0.32 V off, where 0.25 was allowed and predicting no change gives 0.44. That supports a large change's direction, and not its size. The other quantities are unchecked. Measured with Sc alone, in other stacks: −0.05 V for a whole film of its oxide, with fixed charge taken out (Adachi et al., ECS Transactions 11(4), 157, 2007). No measured shift was compared for W.", "limits": "There is no silicon channel, gate metal or fixed charge, and the layer was put at the interface by hand. The potentials have no explicit long-range electrostatics. PET-MAD's energies favour large dipoles more than r²SCAN's do, so it probably exaggerates differences between layers. The slab's free faces can set its gap. The melt's height is fixed by an assumed volume for each oxide, which the added thickness mostly repeats.", "note": "This is one small glass. Its step scatters from glass to glass by 0.6 to 1.2 V, depending on the layer, so only the mean of many is a prediction. A state's shares are as the DFT code divides it among the atoms, and another division would give other shares.", "zero_of_the_shifts": "The blank only adds HfO₂ to HfO₂, which should shift nothing, yet its vacuum step lies 0.26 ± 0.05 V from that of the stack with no layer, for an unknown cause. So the zero of these shifts is unsure by about that much, and those from the blank were mostly more negative than the measured ones. This layer's mean shift is negative from the blank and positive from the stack with no layer, so the calculation doesn't show which way it moves a threshold.", "threshold_shift_of_all_cells_V": {"mean": -0.121, "standard_error": 0.074, "cells": 128, "mean_from_the_stack_with_no_layer": 0.144}, "r2SCAN": {"vacuum_step_hafnia_less_silica_eV": -0.154, "slab_gap_eV": 3.222, "highest_filled_state_shares": {"Si": 0.0, "O": 0.96, "Hf": 0.04, "Sc": 0.0, "W": 0.0}, "lowest_empty_state_shares": {"Si": 0.0, "O": 0.37, "Hf": 0.02, "Sc": 0.12, "W": 0.48}, "threshold_shift_V": -1.447, "largest_force_left_eV_per_angstrom": 0.306, "dopants": {"Sc": {"effective_coordination_number": 5.02, "oxygen_bond_angstrom": 2.065, "share_of_its_oxygens_on_Si": 0.15, "share_of_its_oxygens_on_Hf": 0.7}, "W": {"effective_coordination_number": 4.17, "oxygen_bond_angstrom": 1.804, "share_of_its_oxygens_on_Si": 0.18, "share_of_its_oxygens_on_Hf": 0.53}}, "Si_O_Si_bridges": 45, "oxygens_on_one_Si": 6, "O_O_bonds": 0}, "structure_from_the_learned_potentials": {"cell_angstrom": [10.5, 10.5, 30.0], "elements": "Si Si Si Si O Si O O O O O O O O Si O Si O O O O Si Si O Si O Si Si O Si O Si O O Si O O Si Si O Si O O O Si O Si O O O O O O O O Si O O O Si O O O O O O Si O O O Si O O O O Hf Hf Hf O O Hf O Hf O Hf O O Hf O O Hf Hf O O Hf Hf O O Hf Hf O O O O Hf O O Hf O Hf O O Hf O O O O O O O Hf O O O O Hf Hf O O O O O Hf Hf O O O O O O O O Hf Hf O Sc O O O O W W O O Sc W O O O W O Sc O O O O O O O Sc", "tags": "10110101010010101001100110010000001010010001110011011111001011010101111012222222211112211112212111111122111221212121221211121121221112221212222211111111111111111111111111", "positions_angstrom": [[4.928, 9.724, 12.121], [0.029, 0.477, 6.401], [3.884, 2.043, 11.961], [1.41, 1.272, 10.113], [0.359, 4.674, 5.762], [9.059, 2.42, 11.131], [9.82, 3.483, 7.784], [8.21, 1.205, 11.754], [0.684, 6.24, 7.971], [6.41, 9.678, 11.416], [0.181, 1.954, 5.749], [3.672, 9.9, 8.053], [10.435, 7.65, 10.056], [10.15, 7.222, 5.773], [4.368, 3.928, 9.721], [7.643, 7.976, 5.851], [10.322, 6.169, 9.328], [6.54, 6.491, 7.649], [8.519, 3.264, 5.481], [4.08, 9.904, 10.655], [1.463, 8.733, 11.99], [5.299, 6.483, 8.661], [2.772, 0.63, 7.452], [1.285, 4.128, 12.621], [7.95, 10.107, 11.561], [7.267, 3.893, 7.703], [9.726, 9.904, 8.922], [1.828, 4.989, 11.375], [4.418, 3.445, 8.152], [9.18, 8.419, 6.277], [9.658, 9.838, 5.602], [4.358, 3.107, 6.582], [4.987, 6.878, 5.57], [2.139, 1.494, 8.68], [10.45, 3.545, 13.355], [1.559, 10.446, 6.609], [9.586, 7.536, 15.357], [0.732, 6.16, 6.341], [6.57, 6.749, 6.06], [5.156, 7.964, 9.283], [3.713, 6.039, 6.233], [9.44, 8.628, 7.896], [3.912, 6.239, 7.837], [2.423, 1.52, 11.308], [3.911, 8.986, 9.374], [2.901, 4.348, 10.336], [8.556, 4.02, 8.658], [9.779, 0.637, 7.846], [4.552, 0.727, 12.666], [10.018, 4.262, 14.705], [2.232, 6.563, 5.84], [10.49, 1.922, 10.446], [5.333, 5.267, 9.755], [8.576, 9.303, 12.806], [8.252, 3.097, 9.918], [1.228, 8.536, 10.422], [7.074, 5.351, 5.41], [8.817, 5.601, 8.981], [9.278, 3.572, 12.223], [9.993, 3.36, 6.172], [0.522, 5.231, 10.431], [0.467, 0.674, 17.031], [3.708, 4.437, 5.885], [0.747, 10.064, 9.793], [3.584, 1.677, 6.493], [7.757, 5.691, 17.069], [7.146, 3.866, 6.078], [4.758, 2.685, 10.706], [2.52, 8.119, 9.582], [8.648, 9.863, 10.081], [2.552, 7.773, 12.769], [5.812, 2.971, 5.848], [0.536, 2.888, 20.437], [0.787, 6.714, 24.537], [7.791, 6.714, 24.53], [4.29, 0.095, 23.059], [6.039, 2.76, 24.16], [7.79, 0.097, 23.061], [6.04, 4.23, 22.767], [9.542, 6.759, 22.574], [9.539, 2.76, 24.166], [9.449, 8.367, 18.875], [5.919, 6.98, 20.492], [0.643, 3.561, 17.432], [0.652, 9.747, 18.979], [6.041, 6.758, 22.574], [9.54, 4.231, 22.776], [4.286, 4.192, 18.559], [7.858, 2.839, 20.355], [2.744, 5.648, 18.909], [7.202, 1.806, 16.993], [7.79, 5.345, 23.057], [7.786, 3.908, 24.587], [9.395, 0.372, 19.007], [0.79, 5.347, 23.062], [7.806, 9.501, 19.318], [4.33, 0.488, 20.915], [4.342, 5.645, 21.034], [1.969, 2.109, 17.372], [2.702, 1.655, 20.493], [4.663, 8.212, 16.467], [1.228, 8.686, 17.127], [2.536, 1.511, 22.577], [2.539, 9.483, 22.776], [9.533, 1.666, 20.558], [0.773, 0.304, 20.887], [4.272, 0.332, 15.72], [0.788, 0.098, 23.063], [6.042, 1.508, 22.577], [7.688, 4.402, 19.051], [2.536, 6.762, 22.579], [6.126, 3.052, 18.415], [4.29, 5.346, 23.058], [4.482, 2.943, 20.33], [4.291, 6.712, 24.533], [4.318, 8.086, 20.218], [9.539, 9.482, 22.771], [4.29, 3.905, 24.585], [6.549, 0.544, 18.632], [6.04, 9.48, 22.77], [6.02, 1.652, 20.318], [7.713, 0.294, 20.963], [7.877, 5.581, 20.826], [0.789, 1.465, 24.538], [2.29, 0.587, 18.795], [9.551, 6.887, 20.367], [2.54, 2.759, 24.163], [3.699, 3.128, 16.869], [7.788, 9.156, 24.587], [0.786, 9.157, 24.588], [0.087, 9.728, 14.734], [0.774, 5.723, 20.936], [2.737, 6.927, 20.466], [2.538, 8.01, 24.164], [4.29, 9.154, 24.587], [0.79, 3.908, 24.59], [5.953, 5.558, 19.003], [7.79, 1.465, 24.536], [9.602, 5.397, 18.892], [4.289, 1.463, 24.532], [2.54, 4.232, 22.774], [9.539, 1.511, 22.58], [6.04, 8.008, 24.16], [9.539, 8.009, 24.16], [8.913, 1.281, 15.568], [4.182, 2.344, 15.041], [5.816, 9.421, 13.832], [0.95, 6.068, 16.454], [4.973, 5.605, 16.746], [3.785, 3.034, 13.203], [5.452, 9.536, 15.582], [6.294, 6.756, 16.998], [0.139, 1.928, 13.601], [1.131, 8.155, 20.092], [0.994, 4.484, 19.287], [0.831, 7.647, 15.754], [6.913, 7.662, 15.511], [2.452, 6.346, 12.019], [7.08, 10.141, 16.206], [0.147, 0.94, 15.218], [1.928, 1.743, 15.35], [9.714, 4.669, 16.599], [2.549, 3.138, 19.074], [6.079, 2.353, 15.571], [4.007, 8.416, 12.653], [6.547, 7.969, 18.408], [2.047, 7.673, 14.326], [8.52, 3.238, 17.511], [7.706, 8.099, 20.742], [8.377, 9.055, 14.699]]}, "structure_after_r2SCAN": {"cell_angstrom": [10.5, 10.5, 30.0], "elements": "Si Si Si Si O Si O O O O O O O O Si O Si O O O O Si Si O Si O Si Si O Si O Si O O Si O O Si Si O Si O O O Si O Si O O O O O O O O Si O O O Si O O O O O O Si O O O Si O O O O Hf Hf Hf O O Hf O Hf O Hf O O Hf O O Hf Hf O O Hf Hf O O Hf Hf O O O O Hf O O Hf O Hf O O Hf O O O O O O O Hf O O O O Hf Hf O O O O O Hf Hf O O O O O O O O Hf Hf O Sc O O O O W W O O Sc W O O O W O Sc O O O O O O O Sc", "tags": "10110101010010101001100110010000001010010001110011011111001011010101111012222222211112211112212111111122111221212121221211121121221112221212222211111111111111111111111111", "positions_angstrom": [[5.034, 9.703, 12.126], [0.029, 0.477, 6.401], [4.002, 2.028, 11.868], [1.447, 1.27, 10.127], [0.359, 4.674, 5.762], [9.114, 2.451, 11.146], [9.82, 3.483, 7.784], [8.241, 1.253, 11.748], [0.684, 6.24, 7.971], [6.566, 9.64, 11.576], [0.181, 1.954, 5.749], [3.672, 9.9, 8.053], [10.481, 7.628, 10.053], [10.15, 7.222, 5.773], [4.44, 3.902, 9.693], [7.643, 7.976, 5.851], [10.328, 6.153, 9.327], [6.54, 6.491, 7.649], [8.519, 3.264, 5.481], [4.301, 10.033, 10.589], [1.567, 8.64, 11.985], [5.299, 6.483, 8.661], [2.772, 0.63, 7.452], [1.47, 3.968, 12.435], [8.082, 10.14, 11.625], [7.267, 3.893, 7.703], [9.726, 9.904, 8.922], [1.899, 4.914, 11.23], [4.418, 3.445, 8.152], [9.18, 8.419, 6.277], [9.658, 9.838, 5.602], [4.358, 3.107, 6.582], [4.987, 6.878, 5.57], [2.139, 1.494, 8.68], [10.653, 3.54, 13.284], [1.559, 10.446, 6.609], [10.205, 7.993, 15.526], [0.732, 6.16, 6.341], [6.57, 6.749, 6.06], [5.184, 7.968, 9.269], [3.713, 6.039, 6.233], [9.44, 8.628, 7.896], [3.912, 6.239, 7.837], [2.502, 1.483, 11.297], [3.985, 9.04, 9.396], [2.938, 4.259, 10.192], [8.556, 4.02, 8.658], [9.779, 0.637, 7.846], [4.635, 0.734, 12.663], [10.419, 4.452, 14.542], [2.232, 6.563, 5.84], [10.53, 1.919, 10.455], [5.371, 5.26, 9.744], [8.866, 9.436, 12.826], [8.287, 3.127, 9.942], [1.264, 8.528, 10.425], [7.074, 5.351, 5.41], [8.817, 5.601, 8.981], [9.396, 3.574, 12.244], [9.993, 3.36, 6.172], [0.545, 5.161, 10.361], [1.276, 0.639, 16.816], [3.708, 4.437, 5.885], [0.758, 10.056, 9.808], [3.584, 1.677, 6.493], [8.555, 5.636, 16.81], [7.146, 3.866, 6.078], [4.851, 2.607, 10.577], [2.585, 8.192, 9.601], [8.678, 9.873, 10.096], [2.754, 7.656, 12.593], [5.812, 2.971, 5.848], [1.447, 2.776, 20.167], [1.669, 6.641, 24.285], [8.673, 6.64, 24.278], [5.172, 0.022, 22.807], [6.922, 2.686, 23.908], [8.672, 0.024, 22.809], [6.922, 4.157, 22.515], [10.424, 6.685, 22.322], [10.421, 2.686, 23.914], [10.34, 8.251, 18.67], [6.782, 6.893, 20.247], [1.501, 3.427, 17.146], [1.542, 9.658, 18.824], [6.923, 6.684, 22.322], [10.422, 4.157, 22.523], [5.117, 4.16, 18.209], [8.712, 2.74, 20.067], [3.593, 5.559, 18.65], [7.892, 1.697, 16.697], [8.672, 5.272, 22.804], [8.668, 3.834, 24.335], [10.283, 0.262, 18.798], [1.672, 5.274, 22.81], [8.697, 9.411, 19.103], [5.204, 0.402, 20.658], [5.214, 5.569, 20.783], [2.875, 1.978, 17.074], [3.587, 1.602, 20.23], [5.153, 8.194, 16.576], [2.178, 8.695, 16.964], [3.418, 1.437, 22.325], [3.421, 9.41, 22.524], [10.405, 1.592, 20.31], [1.639, 0.221, 20.663], [4.551, 0.468, 16.003], [1.67, 0.024, 22.81], [6.924, 1.434, 22.324], [8.494, 4.289, 18.789], [3.418, 6.688, 22.326], [6.913, 2.988, 18.07], [5.172, 5.272, 22.806], [5.348, 2.858, 20.06], [5.174, 6.639, 24.28], [5.189, 7.995, 19.953], [10.421, 9.408, 22.518], [5.173, 3.832, 24.333], [7.441, 0.476, 18.412], [6.923, 9.406, 22.518], [6.864, 1.554, 20.1], [8.594, 0.214, 20.723], [8.728, 5.479, 20.562], [1.671, 1.391, 24.285], [3.14, 0.507, 18.566], [10.408, 6.76, 20.125], [3.422, 2.686, 23.91], [4.461, 3.174, 16.486], [8.67, 9.082, 24.335], [1.669, 9.084, 24.336], [1.254, 9.733, 14.42], [1.641, 5.614, 20.658], [3.616, 6.834, 20.218], [3.42, 7.936, 23.912], [5.172, 9.081, 24.334], [1.672, 3.834, 24.338], [6.799, 5.474, 18.755], [8.672, 1.391, 24.284], [10.423, 5.225, 18.642], [5.171, 1.39, 24.279], [3.422, 4.158, 22.521], [10.421, 1.437, 22.328], [6.922, 7.934, 23.908], [10.421, 7.935, 23.908], [9.537, 0.592, 15.515], [4.865, 2.345, 14.712], [5.539, 9.351, 13.868], [1.46, 6.126, 16.397], [5.747, 5.56, 16.533], [4.094, 3.123, 13.014], [5.607, 9.582, 15.632], [7.103, 6.689, 16.773], [0.309, 1.954, 13.636], [2.013, 8.066, 19.903], [1.872, 4.37, 19.001], [1.457, 7.716, 15.69], [7.441, 7.644, 15.284], [2.544, 6.268, 11.808], [7.311, 10.114, 15.982], [0.914, 0.832, 15.04], [2.534, 1.786, 14.979], [10.495, 4.559, 16.483], [3.441, 3.029, 18.74], [6.768, 2.187, 15.206], [4.177, 8.274, 12.264], [7.419, 7.913, 18.158], [2.534, 7.443, 14.183], [9.289, 3.077, 17.191], [8.58, 8.004, 20.508], [8.81, 9.262, 14.767]]}, "run_times": ["melt and quench of 2 cells with the learned potential PET-MAD, 64 runs (170 atoms): 4,254 to 5,451 s each on 4 vCPUs (AMD EPYC).", "r²SCAN relaxation, 128 runs (170 atoms): 150 to 1,060 s each on 16 vCPUs (AMD EPYC, Intel Xeon).", "HSE06 single point, 4 runs (170 atoms): 448 to 1,343 s each on 16 vCPUs (AMD EPYC, Intel Xeon)."]}